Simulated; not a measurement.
{"formula": "Ba3SrIr2O9", "space_group": "C2/c", "property": "a calculation that gave no result", "of": {"calculation": "the phonons' Boltzmann equation", "settings": {"functional": "r2SCAN", "temperature": 300, "grain": 100}}, "method": {"name": "the phonons' Boltzmann equation, for the crystal as relaxed in r²SCAN", "program": "dft"}, "notes": ["The remaining notes are on the crystal's structure and ground state.", "The magnetic orders were compared without spin–orbit coupling, which is strong on Ir, and can change which is lowest.", "r²SCAN can choose the wrong magnetic order, or give one to a crystal that really has none."], "caution": "The crystal's structure or ground state is in some doubt; see the notes after the results.", "structure": {"cell": {"a": 6.029, "b": 10.322, "c": 14.891, "beta": 92.95}, "sites": [["Ba", "4e", 0, 0.0098, 0.25], ["Ba", "8f", 0.0076, 0.3331, 0.5899], ["Sr", "4a", 0, 0, 0], ["Ir", "8f", 0.0229, 0.336, 0.1663], ["O", "4e", 0, 0.4912, 0.25], ["O", "8f", 0.0444, 0.1817, 0.095], ["O", "8f", 0.1784, 0.4083, 0.4239], ["O", "8f", 0.2311, 0.0904, 0.8933], ["O", "8f", 0.2287, 0.2613, 0.2649]], "relaxed_in": "r²SCAN", "starting_structure": "a calculated one from the Materials Project"}, "ground_state": {"method": "r²SCAN", "program": "dft", "energy_above_hull_meV_per_atom": 13, "magnetic_order": "antiferromagnetic"}, "notes_on_the_results": {"notes": ["The conductivity isn't settled, since in 2 of the first 2 pairs of displaced supercells the electrons settled with other magnetic moments than the crystal's at rest. The supercells have other k-points and another smearing than the ground state, which can change a metal's moments too.", "The remaining notes are on the crystal's structure and ground state.", "Without a U, the gap in r²SCAN of a compound with moments on an open d shell can be several times too narrow.", "By the formula's charges, its Ir has four 5d electrons, and in an octahedron spin–orbit coupling usually leaves such an ion with no moment (J = 0). So the real crystal may well have no moments on Ir, and no order of them. In our tests K₂OsBr₆ and Ba₂YIrO₆ kept their moments even with the coupling, though both are really non-magnetic (Warzanowski et al., doi:10.1103/PhysRevB.108.125120, 2023; and Hammerath et al., arXiv:1707.06027, 2017)."]}, "run_times": {"this_calculation": ["Drawing of randomly displaced supercells: 5 s on 4 vCPUs (AMD EPYC).", "r²SCAN single point, 3 runs (2×2×2 k-mesh, spin-polarised): from 4.6 min (180 atoms) to 23 min (300 atoms) on 16 vCPUs (AMD EPYC), summing to 51 min.", "r²SCAN single point, with its SCF unconverged, 2 runs (180 atoms, 2×2×2 k-mesh, spin-polarised): 48 to 95 min each on 32 vCPUs (AMD EPYC).", "r²SCAN single point, out of memory (180 atoms, 2×2×2 k-mesh, spin-polarised): 2 s on 32 vCPUs (AMD EPYC).", "Together these used 90 vCPU-hours."]}}